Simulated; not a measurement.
{"formula": "Tl2ZnSnTe4", "space_group": "I-42m", "property": "refractive index and optical absorption", "method": {"name": "r²SCAN+rVV10 by independent particles, moved to HSE06's gap, without excitons, local fields, phonons or spin–orbit coupling", "program": "dft", "known_error": "In our tests on 54 crystals with direct gaps over 1.2 eV, it missed the refractive index measured below the gap by 3% on average, while Abbe numbers were about a quarter too high, and absorption near the edge was often only half the measured."}, "notes": ["If p, d or f levels of Tl and Te form a band edge, spin–orbit coupling mixes them, which can brighten a weak or forbidden transition, though not one that parity forbids, and can shrink the spread between polarisations.", "Coordinates of k are in the reciprocal axes of the conventional cell.", "The remaining notes are on the crystal's structure and ground state.", "Without spin–orbit coupling, a narrow gap in r²SCAN+rVV10 of a compound of Sb, Te, Hg or Tl can be too wide as well as too narrow."], "caution": "Some of these results are doubtful; see the notes after them.", "structure": {"cell": {"a": 8.506, "c": 6.977}, "sites": [["Tl", "4c", 0, 0.5, 0], ["Zn", "2a", 0, 0, 0], ["Sn", "2b", 0, 0, 0.5], ["Te", "8i", 0.1751, 0.1751, 0.2411]], "relaxed_in": "r²SCAN+rVV10", "starting_structure": "a calculated one, made by putting other elements into a structure from the Materials Project or the Crystallography Open Database and relaxing it with the learned potential PET-OMat"}, "values": {"refractive_index_at_long_wavelengths": 3.49, "electronic_permittivity": 12.2, "refractive_index_at_589_nm": 4.57, "refractive_index_at_589_nm_by_polarisation": {"across c": 4.13, "along c": 5.35}, "birefringence_at_long_wavelengths": 0.228, "birefringence_at_589_nm": 1.213, "abbe_number": null, "onset_of_direct_absorption_at_1_per_μm_eV": 1.29, "onset_above_band_gap_eV": 0.51, "onset_of_direct_absorption_at_10_per_μm_eV": 1.88, "direct_absorption_at_589_nm_per_μm": 20, "efficiency_of_an_ideal_solar_cell_0.5_μm_thick_by_direct_absorption_percent": 16.3}, "ground_state": {"method": "r²SCAN+rVV10", "program": "dft", "energy_above_hull_meV_per_atom": 0, "magnetic_order": "none"}, "notes_on_the_results": {"notes": ["Every transition is moved up by 0.18 eV, which makes the least direct gap 0.86 eV, as in HSE06. The band gap in HSE06 is 0.78 eV, and without phonons nothing is absorbed between the two.", "The transition across r²SCAN+rVV10's least direct gap, at a point near k = (1, 0, 0.15), is forbidden or nearly so: its Kane energy 2|p|²/m is under 0.01 eV. The first transition at that point whose mean Kane energy is 1 eV or more lies 1.04 eV higher.", "Direct absorption that is under 1 per μm, but can still matter in a thick piece, begins at the least direct gap of 0.86 eV.", "Some polarisation reaches 1 per μm at 1.26 eV, and at 1.58 eV all of them do, a spread of 0.33 eV. By axis, it is first reached at 1.26 eV across c and 1.58 eV along c.", "Up to 8 eV, the mean ε₂, smoothed by 0.1 eV, has a peak of 18 at 4.1 eV.", "Light of 589 nm lies above the direct gap, so the index there is the real part of a complex one, which we haven't tested and which can change fast with the wavelength. The mean index doesn't rise from 656 nm to 486, where it is 4.33 and 3.99, so it has no Abbe number.", "Sunlight (AM1.5G) offers 55.6 mA/cm² above the band gap of 0.78 eV, of which a film 500 nm thick on a mirror, with no reflection at its front, absorbs 36.2 by direct transitions. With only the radiative loss of a perfect absorber with that gap, a film's efficiency would be 16.3%.", "Spin–orbit coupling, which is left out, narrows the least direct gap by 0.16 eV, and may move the onsets by as much.", "The onsets share the error of HSE06's gap. In our tests on 27 semiconductors to which it gave under 1 eV, HSE06 missed the measured gap by 0.2 eV on average."]}, "run_times": {"this_property": ["HSE06 single point with band energies (8 atoms, 4×4×4 k-mesh, bands at 6 k-points): 46 s on 16 vCPUs (AMD EPYC).", "r²SCAN+rVV10 single point with independent-particle optics (8 atoms, 5×5×5 k-mesh, 103 bands, k·p interpolation between the k-points): 44 s on 4 vCPUs (Intel Xeon).", "r²SCAN+rVV10 single point with independent-particle optics (8 atoms, 5×5×5 k-mesh, 1 k-point for the optics, 14 empty bands): 26 s on 4 vCPUs (Intel Xeon).", "Together these used 17 vCPU-minutes."]}}